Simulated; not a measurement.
{"material": "R-3m Bi(0001) on Pm-3m NdZn(111)", "family": "joints between two conductors", "design": {"substrate": "NdZn", "film": "Bi", "fit": 1}, "method": "One abrupt interface between two stoichiometric slabs in vacuum, at 0 K, with the film strained to the substrate. Indices are on the axes of each space group's standard setting. Each crystal was relaxed beforehand in r²SCAN+rVV10 in VASP. The learned potential PET-MAD ranked its faces and endings, and with D3 chose the arrangement, and but for magnetic metals and some other magnets set the film's thinning and inner displacements and each slab's far face, which DFT holds as they are. r²SCAN+rVV10 in our DFT code (PAW, 480 eV, dipole correction) relaxed up to 6 Å on each side of the interface, and the same atoms of each slab alone, for up to three pairs of endings. The values are those of the pair with the highest work of separation less the cost of its two cuts, which is the potential's less what the bare slabs gain in DFT.", "check_against_measurements": {"summary": "The works were compared with published values for 30 pairs. The 6 pairs of solid elements, whose values rest on estimated surface energies, were 0.27 J/m² off (root mean square), but the 24 of a metal on a carbide, nitride or boride, mostly measured as liquid drops and then raised by 28% (the median by which the solid metals' calculated surface energies exceed their liquids' measured surface tensions), were 1.3 J/m² too high on average, and their differences hardly beat predicting none (1.15 against 1.26 J/m²). The work functions of 41 faces, nearly all of elements, were 0.31 eV off, and 0.11 eV too low on average. Works between other compounds, and the distance, are unchecked. About a fifth of the library was added after this comparison: most of its magnets, ordered alloys and semimetals, every crystal of over 24 atoms, and those with Pr, Nd or a noble gas.", "properties": {"work of separation": {"bar": "missed, with an error in a change of 1.18 J/m², against a bar of 0.45 and 1.44 for predicting no change", "least_change_taken_as_resolved": "1.45 J/m²"}, "contact potential": {"bar": "missed, with an error in a change of 0.41 eV, against a bar of 0.30 and 0.82 for predicting no change", "least_change_taken_as_resolved": "0.45 eV"}}}, "warnings": ["The 4f electrons of Nd are held in the core, as for a trivalent atom, by pslibrary's PAW files with an added f projector that was set by agreement with VASP.", "Nothing tests how far the two crystals would react in time, or whether this interface could be grown. Other faces, endings or oxygen contents can give very different values."], "caution": "Some of these results are doubtful; see the notes after them.", "substrate": {"formula": "NdZn", "space_group": "Pm-3m", "lattice_lengths_A": [3.652, 3.652, 3.652], "face": "(111)", "cells_in_the_ending": 1, "outer_planes_before_relaxing": "Nd, Zn at 1.1 Å, Nd at 2.1 Å", "on_the_relaxed_bare_face": "each element's outermost atom lies at a depth of 0.0 Å for Nd and 0.9 Å for Zn", "bare_work_function_eV": 2.49}, "film": {"formula": "Bi", "space_group": "R-3m", "lattice_lengths_A": [4.524, 4.524, 12.052], "face": "(0001)", "cells_in_the_ending": 1, "outer_planes_before_relaxing": "Bi, Bi at 1.6 Å", "note": "The lattice lengths are the unstrained crystal's, and the bare levels the strained film's.", "bare_work_function_eV": 4.02}, "fit": "4 cells of Bi(0001) on 3 of NdZn(111), with [11-20] along [1-21], in 69.3 Å² and 60 atoms; the film is strained by −1.1% and −1.1% in the plane and +1.8% along its normal", "values": {"work_of_separation_J_per_m2": 1.89, "shortest_distance_across_A": 2.88, "contact_potential_eV": 1.53}, "standard_errors": {}, "definitions": {"work_of_separation_J_per_m2": "The energy to part the interface into two relaxed slabs, with the film still strained.", "shortest_distance_across_A": "The shortest distance between an atom of the substrate and one of the film.", "contact_potential_eV": "The film's work function less the substrate's, on the bare faces that join."}, "search": ["the learned potential PET-MAD, with D3's dispersion, relaxed 32 placings of 2 pairs of endings, and has a work of separation of 1.90 J/m² for this one", "NdZn ends, before relaxing and in one cell of its face, in Nd, Zn at 1.1 Å, Nd at 2.1 Å", "Bi ends, before relaxing and in one cell of its face, in Bi, Bi at 1.6 Å", "the potential has no spin, and was given La in place of Nd"], "other_endings": ["in the same DFT with NdZn ending in Zn, Nd at 1.1 Å, Zn at 2.1 Å, which ranks 0.50 J/m² behind: contact potential +0.56 eV and work of separation 1.36 J/m², with a bare work function of 3.46 eV for NdZn and Bi–Zn nearest across (its joined cell's furthest atom, of Bi, moved 1.95 Å; less sure, for a rearranged joined cell and a slab that may have changed form)"], "bonding": "shortest distance across 2.88 Å (Bi–Zn, the film's atom first); contacts within 1.17 times their covalent radii and 0.7 Å of both atoms' shortest: Bi–Zn 5.8 per nm² at 2.88–3.10 Å, Bi–Nd 28.9 per nm² at 3.09–3.60 Å", "structure": {"cell_A": [[0.0, 8.945, 0.0], [-7.747, -4.473, 0.0], [0.0, 0.0, 38.4]], "symbols": "Zn Nd Zn Nd Zn Nd Zn Nd Zn Nd Zn Nd Zn Nd Zn Nd Zn Nd Zn Nd Zn Nd Zn Nd Zn Nd Zn Nd Zn Nd Zn Nd Zn Nd Zn Nd Bi Bi Bi Bi Bi Bi Bi Bi Bi Bi Bi Bi Bi Bi Bi Bi Bi Bi Bi Bi Bi Bi Bi Bi", "substrate_atoms": 36, "positions_from_the_learned_potential_A": [[-5.17, 2.97, 7.33], [-2.59, 1.48, 7.82], [-5.17, -0.01, 8.93], [-5.17, 2.98, 10.25], [-2.58, 1.49, 11.16], [-5.16, 0.0, 12.36], [-5.16, 2.98, 13.42], [-2.56, 1.48, 14.51], [-5.41, -0.05, 15.73], [-4.87, 2.92, 16.49], [-2.53, 1.5, 18.01], [-5.73, -0.2, 19.1], [-0.01, 2.97, 7.33], [-5.17, 5.95, 7.82], [-0.01, 8.94, 8.93], [-0.01, 2.98, 10.25], [-5.17, -2.98, 11.16], [-0.0, 0.0, 12.36], [-7.75, -1.49, 13.42], [-5.16, -2.97, 14.39], [-7.55, 4.29, 15.87], [-0.17, 2.85, 16.62], [-5.17, 5.91, 17.48], [-7.38, 4.13, 19.37], [-2.59, 7.45, 7.33], [-0.01, 5.95, 7.82], [-2.59, 4.46, 8.93], [-2.59, -1.49, 10.25], [-0.0, 5.96, 11.16], [-2.58, 4.47, 12.36], [-2.58, -1.49, 13.42], [-0.01, 5.97, 14.27], [-2.49, 4.78, 15.85], [-2.64, -1.23, 16.65], [-0.02, 6.05, 17.27], [-2.49, 5.19, 19.39], [-4.94, 1.43, 31.07], [-2.36, 1.43, 29.44], [-3.65, -0.82, 26.87], [-4.94, 1.41, 25.24], [-2.54, 5.85, 22.76], [-2.73, -0.51, 20.1], [-4.94, 5.9, 31.07], [-2.36, 5.91, 29.44], [-3.65, 3.65, 26.87], [-4.94, 5.9, 25.27], [-3.19, 2.9, 22.42], [-4.49, 2.72, 19.66], [-1.07, 3.67, 31.07], [-6.23, -0.8, 29.44], [-7.53, -3.05, 26.87], [-1.07, 3.65, 25.24], [-6.28, 3.8, 22.86], [-0.69, 2.57, 20.08], [-1.07, 8.14, 31.07], [-6.23, 3.67, 29.44], [-7.53, 1.42, 26.87], [-1.05, 8.14, 25.23], [-5.38, -2.57, 21.3], [-7.45, 1.32, 21.48]], "relaxed_positions_A": [[-5.17, 2.97, 7.33], [-2.59, 1.48, 7.82], [-5.17, -0.01, 8.93], [-5.17, 2.98, 10.25], [-2.58, 1.49, 11.16], [-5.16, 0.0, 12.36], [-5.16, 2.98, 13.42], [-2.6, 1.5, 14.33], [-5.38, 0.02, 15.51], [-4.97, 2.97, 16.39], [-2.54, 1.5, 17.71], [-5.71, 0.01, 18.81], [-0.01, 2.97, 7.33], [-5.17, 5.95, 7.82], [-0.01, 8.94, 8.93], [-0.01, 2.98, 10.25], [-5.17, -2.98, 11.16], [0.0, 0.0, 12.36], [-7.75, -1.49, 13.42], [-5.16, -2.98, 14.39], [-7.66, 4.27, 15.61], [-0.08, 2.82, 16.49], [-5.14, 5.87, 17.54], [-7.49, 3.97, 19.07], [-2.59, 7.45, 7.33], [-0.01, 5.95, 7.82], [-2.59, 4.46, 8.93], [-2.59, -1.49, 10.25], [-0.0, 5.96, 11.16], [-2.58, 4.47, 12.36], [-2.58, -1.49, 13.42], [-0.03, 5.97, 14.22], [-2.45, 4.7, 15.66], [-2.71, -1.29, 16.54], [-0.03, 6.04, 17.1], [-2.22, 5.1, 19.11], [-5.03, 1.54, 30.77], [-2.45, 1.54, 29.15], [-3.74, -0.71, 26.57], [-5.05, 1.48, 24.92], [-2.56, 5.97, 22.35], [-2.78, -0.5, 19.87], [-5.03, 6.01, 30.77], [-2.45, 6.01, 29.15], [-3.74, 3.76, 26.57], [-5.04, 6.01, 24.94], [-3.43, 3.01, 22.28], [-4.43, 2.84, 19.44], [-1.15, 3.77, 30.77], [-6.32, -0.7, 29.15], [-7.61, -2.95, 26.57], [-1.14, 3.75, 24.92], [-6.46, 3.97, 22.45], [-0.64, 2.48, 19.81], [-1.15, 8.25, 30.77], [-6.32, 3.78, 29.15], [-7.61, 1.53, 26.57], [-1.14, 8.24, 24.91], [-5.27, -2.64, 20.6], [-7.35, 1.23, 21.35]], "largest_force_eV_per_A": 0.018}, "notes_on_the_results": {"warnings": ["Bi has few states at its Fermi level, which its faces, strain or doping can therefore move, and it's calculated without spin–orbit coupling.", "The joined cell has rearranged, moving an atom of Bi in Bi by 2.9 Å, and another search could end elsewhere."]}, "run_times": ["structure search with the learned potential PET-MAD and D3 (60 atoms): 162 s on 16 vCPUs (AMD EPYC).", "r²SCAN+rVV10 relaxation of a slab in our DFT code, 5 runs (24 to 60 atoms): 54 to 401 s each on 16 vCPUs (Intel Xeon).", "r²SCAN+rVV10 single point of a slab in our DFT code, 2 runs (60 atoms): 147 to 206 s each on 60 vCPUs (AMD EPYC, Intel Xeon).", "r²SCAN+rVV10 single point of a slab in our DFT code, 3 runs (24 to 36 atoms): 159 to 210 s each on 16 vCPUs (Intel Xeon)."]}